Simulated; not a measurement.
{"formula": "AgZn7Al12", "space_group": "R-3", "property": "optical response and colour of a metal", "method": {"name": "r²SCAN", "program": "dft", "known_error": "In our tests on 21 metals, its reflectance near 633 nm missed the measured one by 4 percentage points in the median, but by 19 to 28 in copper, TiN and AuAl₂, and in an earlier test by 38 in VN."}, "notes": ["The spectrum is that of independent particles, without local fields or spin–orbit coupling. The free electrons' damping isn't calculated, but taken as 0.1 eV. The transitions between bands are smeared by 0.1 eV, and their lifetimes, which would smooth peaks and dips, are left out.", "A reflectance is a flat surface's at normal incidence, and the colour is that of its mirror reflection in daylight. They and ε are means over polarisations. The film is free-standing and has that mean ε, and the sunlight is AM1.5G. The sphere is far smaller than the wavelength, and a value for a range is a mean over photon energy.", "The lowest plasmon is taken as the first energy at which ε₁ rises through zero with an ε₂ under 2, or under 5 if that zero is sharp. The strongest peak of energy loss can lie far higher. Over 8 eV ε₁ often grazes zero, so the plasmon can be many eV wide, and another zero could have counted. Its energy hasn't been tested against measurement."], "values": {"unscreened_plasma_energy_of_free_electrons_eV": 7.09, "least_unscreened_plasma_energy_over_polarisations_eV": 6.5, "polarisation_of_plasmon_and_onset": "across c", "lowest_plasmon_eV": 14.35, "interband_onset_eV": null, "reflectance_percent": {"450 nm": 90, "550 nm": 91, "633 nm": 91, "650 nm": 91}, "permittivity_at_633_nm": {"ε1": -50, "ε2": 19}, "interband_ε2": {"0.5 eV": 322, "0.75 eV": 183, "1 eV": 100, "1.25 eV": 60, "1.5 eV": 39, "2 eV": 18, "3 eV": 6.1, "5 eV": 1.5}, "plasmonic_quality_−ε1/ε2_at_633_nm": 2.6, "colour_CIELAB": {"L*": 96, "a*": 0, "b*": 1, "C*": 1}, "sunlight_absorbed_by_an_opaque_piece_percent": 10, "daylight_through_a_10_nm_film_percent": 11, "width_of_hyperbolic_range_eV": 0.0, "absorption_of_a_small_sphere_in_water_um2_per_um3": {"400 to 700 nm": 3.1, "700 to 1350 nm": 0.75}, "mean_interband_ε2_from_800_to_2500_nm": 125}, "structure": {"cell": {"a": 11.673, "c": 8.219}, "sites": [["Ag", "3a", 0, 0, 0], ["Zn", "3b", 0, 0, 0.5], ["Zn", "18f", 0.0605, 0.2427, 0.9111], ["Al", "18f", 0.054, 0.2182, 0.2455], ["Al", "18f", 0.0546, 0.2425, 0.5806]], "relaxed_in": "r²SCAN", "starting_structure": "a calculated one from the Alexandria database"}, "ground_state": {"method": "r²SCAN", "program": "dft", "energy_above_hull_meV_per_atom": 117, "magnetic_order": "none"}, "notes_on_the_results": {"notes": ["The free electrons' plasma energy is 7.09 eV (7.4 across c and 6.5 along c). The plasmon is given for light polarised across c, where the crystal conducts best. With the transitions between bands, the lowest plasmon lies at 14.35 eV, where that polarisation's ε₁ rises through zero and ε₂, with the free electrons' part, is 0.37.", "For light polarised across c, the ε₂ of the transitions between bands is already over 1 at 0.3 eV, the lowest energy that is looked at, so no onset is given. A clear window, in which it stays under 1 just above the plasmon, is looked for only where the plasmon lies under 5 eV.", "At 633 nm, depending on the polarisation, it reflects 91% across c and 89% along c, a contrast of 2 points.", "The absorption of a small sphere of it in water has no strong, clear peak between 0.5 and 5 eV, but rises to 49 μm² per μm³ by 5 eV. The sphere's plasmon needs ε₁ near −3.5 and a small ε₂."]}, "run_times": {"this_property": ["r²SCAN single point with independent-particle optics (20 atoms, 6×6×6 k-mesh, 169 bands, k·p interpolation between the k-points): 2.4 min on 16 vCPUs (Intel Xeon)."]}}